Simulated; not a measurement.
{"formula": "Tl2LaInCl6", "space_group": "P2_1/c", "property": "Bader charges", "method": {"name": "r²SCAN+rVV10, with Bader's analysis of the density", "program": "our DFT code", "known_error": "In our tests on over 100 crystals, our DFT code's and VASP's mean charges of an element differed by 0.01 e in the median, and by about 0.3 e at most, in perchlorates, where our DFT code's match a calculation with all the electrons."}, "notes": ["A Bader charge is not an oxidation state: in a salt it's usually smaller, and in an alloy it also counts how the atoms share the space.", "Our own script averages the atoms' charges, and gives any maximum of the density on a bond between two like atoms of a non-metal or metalloid to those atoms.", "The values leave out spin–orbit coupling.", "The remaining notes are on the crystal's structure and ground state.", "Without spin–orbit coupling, the gap in r²SCAN+rVV10 of a halide of Tl or Pb is typically about 10% too narrow.", "With spin–orbit coupling a gap in r²SCAN+rVV10 is usually too narrow, so it needn't be nearer the real one than the gap without."], "structure": {"cell": {"a": 7.257, "b": 8.346, "c": 12.149, "beta": 120.26}, "sites": [["Tl", "4e", 0.3026, 0.0907, 0.7568], ["La", "2a", 0, 0, 0], ["In", "2d", 0.5, 0, 0.5], ["Cl", "4e", 0.0839, 0.0681, 0.2456], ["Cl", "4e", 0.2299, 0.7151, 0.0786], ["Cl", "4e", 0.3711, 0.1607, 0.0484]], "relaxed_in": "r²SCAN+rVV10", "starting_structure": "a calculated one from the Alexandria database"}, "values": {"mean_charges_e": {"Tl": 0.75, "La": 2.1, "In": 0.82, "Cl": -0.74}, "mean_basin_volumes_Å3": {"Tl": 31.5, "La": 20.6, "In": 30.1, "Cl": 33.8}}, "ground_state": {"method": "r²SCAN+rVV10", "program": "our DFT code", "energy_above_hull_meV_per_atom": 78, "magnetic_order": "none"}, "run_times": {"this_property": ["Our DFT code, r²SCAN+rVV10 single point with Bader charges (20 atoms, 60 k-points): 29 s on 16 vCPUs (Intel Xeon)."]}}